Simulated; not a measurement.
{"property": "hyperfine couplings of a paramagnetic defect, as ESR and ENDOR would see them", "host": "α-Al₂O₃", "formula": "Al2O3", "defect": "Hf on a site of Al next to a vacancy of Al", "symbol": "Hf_Al–v_Al", "charge": -3, "spin_S": "1/2", "method": "Every coupling is calculated by DFT, and not measured, in the plane-wave PAW program VASP 6.6.1 (a patched build), with the tensors as in Szász, Hornos, Marsman and Gali (Phys. Rev. B 88, 075202). Each is under its method's name: the screened hybrid HSE06; DD-PBE0, an unscreened hybrid with a share of 1/ε∞ = 0.322 of exact exchange (with ε∞ from r²SCAN in our DFT code); the meta-GGA r²SCAN; or the GGA PBEsol. With less exact exchange a trapped carrier tends to spread further. The cell has 190 sites, on r²SCAN's lattice from our DFT code, with the Γ point alone, a cutoff of 400 eV and the PAW files Al_GW, Hf_sv and O. The starting structure and the spin came from an earlier search over sites, shapes and spins, in r²SCAN and HSE06 in our DFT code. HSE06 relaxed it at that spin, aiming at forces under 0.05 eV/Å. Each method was then made self-consistent at that one structure and spin, from HSE06's orbitals. The contact term includes VASP's perturbative term for the core's polarisation at O, which VASP finds with a GGA's potential in every method. It leaves out the frozen core's polarisation at Al and Hf. No quadrupole coupling is given for Hf, as the field gradient there depends too much on the PAW file or on spin–orbit coupling. The calculation is scalar-relativistic, with no spin–orbit coupling, and so has no g shift and no orbital term. It has no vibrations either. Nuclear spins, moments and abundances are from EasySpin's table, after Stone (IAEA INDC(NDS)-0658 and 0650).", "lab_check": "Couplings of a host's own d metal, or of a guest like it, with spin in its d shell are hardly checked, and may be as poor as those of other transition metals. For transition-metal guests' own nuclei, the method missed its check against 28 measured couplings: HSE06's median error in a coupling's size was 39%, with 8 within 30%. DD-PBE0's was 39%, r²SCAN's 51% and PBEsol's 48%. Even the 16 d³ and d⁵ ions of V to Fe, which have little orbital moment, were all too small in size in HSE06, by 30 to 57%. The 5 d⁷ and d⁸ ions of Co, Ni and Cu, whose orbital term is left out, were all too large, by 15 to 216%. For nuclei other than transition-metal guests' own, the method passed its check against 73 measured couplings of 45 centres: HSE06's median error in a coupling's size was 7%, with 65 within 30%. DD-PBE0's was 7%, r²SCAN's 10% and PBEsol's 19%. HSE06's median error in 16 measured quadrupole couplings' sizes was 8%, and 58 of 71 centres had the point group of their source's model. Signs weren't checked, and many of the measured values were read from abstracts or from others' tables. Another 8 measured centres have no finished calculation.", "known_error": "In tests in HSE06 on a few centres, the largest coupling of the atom with the most spin changed by up to 7% in a cell twice as large (5 centres, in SiC, AlN, Si₃N₄ and HfO₂), by up to 3% with a higher cutoff and finer grids (9 centres), and by under 1% when relaxed further (10). In the first two of those tests, weaker couplings changed by up to 11% and 6%. All of those were at the Γ point. For five more centres in smaller cells of InGaZnO₄, In₂O₃ and ZnO, three of them at a mean-value point, the higher cutoff and finer grids changed none by over 4%. In narrower gaps the spin reaches further, and the errors are larger: for Se⁺ in Si, in PBEsol, 512 sites on a mesh changed the nearest Si's coupling by about 20%, and a weaker one by over a factor of two. Each PAW file was tested on a few small radicals or free ions, against all-electron X2C in PySCF in the same functional, with the coupling's operator by our own code. Each isotope below has VASP's error in a for the worst test with s-like spin, and for the worst with pure p or d spin, whose a comes from polarisation alone, where there was such a test. Those errors are percentages of the all-electron HSE06 value, and a positive one lies on the side away from zero. With p or d spin, much of r²SCAN's and PBEsol's difference from HSE06 in a is this error in the core's treatment, so b and the atoms' spins compare the functionals more fairly. The field gradients weren't tested in that way. Quadrupole couplings of B, Zn, Ga, Ge and In may be somewhat off. Searching 61 defects again, with three times the random moves, found a lower state at 7 of their 183 stable charges (4%).", "definitions": "Couplings are for H = S·A·I, with the state's whole spin S, and include the sign of the isotope's magnetic moment. The isotropic part a is the contact term. The axial part b is half of the dipolar principal value of largest size, so an axial tensor has a + 2b along its axis and a − b across it. At g = 2, 28.0 MHz splits a line by 1 mT. Vzz is the electric field gradient's principal value of largest size, and η is |Vxx − Vyy|/|Vzz|. In the methods other than HSE06, b and Vzz are from the principal values whose axes lie nearest to HSE06's. An atom's spin is the net spin, in electrons, of all the space that is nearer to it than to any other atom, so a vacancy's is shared among its neighbours. The parts by angular momentum are those within its PAW sphere, which misses much of a diffuse orbital and can take in some of a neighbour's. Places are in Å from the defect's middle. They and the axes are in the Cartesian frame of the primitive cell below. A small v is a vacancy.", "notes": ["Spin lies in the d shell of Hf. Except in high-spin d⁵ and octahedral d³, the missing orbital term can change its couplings by up to a factor of three, or even their sign.", "The quadrupole coupling of Al may be somewhat too small, through its PAW file."], "structure_in_HSE06": {"in_words": "One Al lies between the sites, with 6 O at 1.86 to 1.95 Å. One Hf lies on a 6-fold site of Al, with 6 O at 1.91 to 2.26 Å. A 6-fold site of Al is empty, 2.01 Å from the Al and 2.56 Å from the Hf. A 6-fold site of Al is empty, 1.84 Å from the Al and 5.06 Å from the Hf. The two empty sites are 3.85 Å apart. Those two atoms are 3.58 Å apart. A host's atom between the sites, with an empty site beside it, has sometimes just swung aside, with its bonds whole.", "atoms_as_element_x_y_z_spin": ["Al 0.02 0.63 -0.68 0.00", "Hf -0.03 -1.88 1.88 0.67", "O 0.78 -0.80 0.23 0.05", "O -0.72 2.11 -1.58 0.00", "O -0.93 -0.75 -1.61 0.00", "O 1.69 0.54 -1.63 0.00", "O -0.93 -0.48 2.82 0.01", "O -1.64 0.73 0.35 0.00", "O 0.94 1.99 0.35 0.00", "O 1.52 0.57 2.75 0.01", "O 1.87 -2.27 2.69 0.07", "O 0.79 1.96 -3.96 0.00", "O -1.54 0.63 -3.96 0.00", "O 0.77 -0.72 -3.97 0.00", "O -1.55 -2.19 0.40 0.04", "O -1.00 -3.62 2.68 0.06", "O -0.75 2.02 2.78 0.00", "O 0.78 -3.41 0.42 0.00", "Al 0.01 0.63 -4.97 0.00", "Al -0.01 0.70 3.85 0.00"]}, "spin_on_all_atoms_by_element": {"HSE06": {"Al": 0.04, "Hf": 0.67, "O": 0.29}, "DD-PBE0": {"Al": 0.04, "Hf": 0.68, "O": 0.29}, "r²SCAN": {"Al": 0.04, "Hf": 0.67, "O": 0.29}, "PBEsol": {"Al": 0.07, "Hf": 0.59, "O": 0.34}}, "isotopes": {"¹⁷⁷Hf": {"I": "7/2", "γ/2π_MHz/T": 1.728, "Q_barn": 3.37, "natural_abundance_percent": 18.6, "tests_on_radicals": {"with pure d spin": "none", "with s-like spin": {"all_electron_a_in_HSE06_MHz": 511, "VASP's_error_percent": {"HSE06": 10, "r²SCAN": 10, "PBEsol": 12}}, "VASP's_error_in_b_in_HSE06_percent": -7}}, "²⁷Al": {"I": "5/2", "γ/2π_MHz/T": 11.103, "Q_barn": 0.1466, "natural_abundance_percent": 100.0, "tests_on_radicals": {"with s-like spin": {"all_electron_a_in_HSE06_MHz": 640, "VASP's_error_percent": {"HSE06": -1, "r²SCAN": -5, "PBEsol": 0}}, "with pure p spin": {"all_electron_a_in_HSE06_MHz": -118, "VASP's_error_percent": {"HSE06": 4, "r²SCAN": 11, "PBEsol": -4}}, "VASP's_error_in_b_in_HSE06_percent": 0}}, "¹⁷O": {"I": "5/2", "γ/2π_MHz/T": -5.774, "Q_barn": -0.0256, "natural_abundance_percent": 0.038, "tests_on_radicals": {"with s-like spin": {"all_electron_a_in_HSE06_MHz": -275, "VASP's_error_percent": {"HSE06": 3, "r²SCAN": 15, "PBEsol": 6}}, "with pure p spin": {"all_electron_a_in_HSE06_MHz": -58.8, "VASP's_error_percent": {"HSE06": 5, "r²SCAN": 69, "PBEsol": 19}}, "VASP's_error_in_b_in_HSE06_percent": 2}}}, "about_the_shells": "No symmetry was imposed on the runs. The approximate point group has those of the crystal's operations that keep the nearby atoms within 0.07 Å (0.2 Å in a flexible network, if its bonds match), and the main spins and their couplings within 15%, in HSE06 or on a mesh if one was run. Spins and tensors are averaged over it, since the supercell and its k-point often have less symmetry than the defect. Where they split like nuclei by more than that, the group found is too low. A shell is the nuclei of one element that lie about as far from the defect's middle and whose principal values match within about 5% of the largest, by symmetry or by chance. Its values are their mean, and its place, neighbours and axis are those of one of them. Only the defect's own atoms, those with the most spin and the most strongly coupled are given, and none that lies nearly as close to the defect's image in the next cell. The values are for one frozen structure, whose spin can be gathered on fewer atoms than ESR finds. A real centre that hops or tunnels between like distortions shows their average, and one on another of the host's sites may differ.", "approximate_point_group": "C1", "shells": [{"nucleus": "¹⁷⁷Hf", "count": 1, "role": "the defect's own and the one with the most spin in HSE06", "place_Å": "-0.03 -1.88 1.88", "neighbours": "6 O at 1.91 to 2.26 Å", "spin_on_each_atom": {"HSE06": 0.67, "DD-PBE0": 0.676, "r²SCAN": 0.666, "PBEsol": 0.591}, "spin_in_its_sphere_in_HSE06": {"s": 0.003, "p": 0.005, "d": 0.644}, "isotropic_a_MHz": {"HSE06": -119, "DD-PBE0": -132, "r²SCAN": -114, "PBEsol": -53.8}, "axial_b_MHz": {"HSE06": -20.2, "DD-PBE0": -20.3, "r²SCAN": -17.2, "PBEsol": -19.3}, "principal_values_in_HSE06_MHz": [-159, -100, -96.7], "axis_of_b_in_HSE06": "-0.26 0.82 0.52"}, {"nucleus": "²⁷Al", "count": 1, "role": "the defect's own", "place_Å": "0.02 0.63 -0.68", "from_the_nearest_atom_with_the_most_spin_Å": 3.58, "neighbours": "6 O at 1.86 to 1.95 Å", "spin_on_each_atom": {"HSE06": 0.001, "DD-PBE0": 0.001, "r²SCAN": 0.001, "PBEsol": 0.001}, "spin_in_its_sphere_in_HSE06": {"s": 0.001}, "isotropic_a_MHz": {"HSE06": 7.24, "DD-PBE0": 6.84, "r²SCAN": 6.25, "PBEsol": 1.54}, "axial_b_MHz": {"HSE06": 0.56, "DD-PBE0": 0.57, "r²SCAN": 0.55, "PBEsol": 0.52}, "principal_values_in_HSE06_MHz": [8.37, 6.75, 6.6], "axis_of_b_in_HSE06": "-0.02 0.86 -0.50", "quadrupole_coupling_eQVzz/h_MHz": {"HSE06": 5.14, "DD-PBE0": 5.19, "r²SCAN": 4.84, "PBEsol": 4.96}, "η_in_HSE06": 0.99}, {"nucleus": "²⁷Al", "count": 1, "place_Å": "2.42 -3.50 3.98", "from_the_nearest_atom_with_the_most_spin_Å": 3.62, "neighbours": "6 O at 1.85 to 2.01 Å", "spin_on_each_atom": {"HSE06": 0.006, "DD-PBE0": 0.005, "r²SCAN": 0.006, "PBEsol": 0.005}, "spin_in_its_sphere_in_HSE06": {"s": 0.003, "p": 0.003, "d": 0.001}, "isotropic_a_MHz": {"HSE06": 30.3, "DD-PBE0": 28.7, "r²SCAN": 30.1, "PBEsol": 19.0}, "axial_b_MHz": {"HSE06": 1.51, "DD-PBE0": 1.49, "r²SCAN": 1.53, "PBEsol": 1.55}, "principal_values_in_HSE06_MHz": [33.3, 28.9, 28.7], "axis_of_b_in_HSE06": "0.45 -0.63 0.64", "quadrupole_coupling_eQVzz/h_MHz": {"HSE06": -5.81, "DD-PBE0": -5.85, "r²SCAN": -5.59, "PBEsol": -5.52}, "η_in_HSE06": 0.43}, {"nucleus": "²⁷Al", "count": 1, "place_Å": "2.47 -0.74 -0.40", "from_the_nearest_atom_with_the_most_spin_Å": 3.57, "neighbours": "6 O at 1.81 to 2.03 Å", "spin_on_each_atom": {"HSE06": 0.004, "DD-PBE0": 0.004, "r²SCAN": 0.005, "PBEsol": 0.007}, "spin_in_its_sphere_in_HSE06": {"s": 0.003, "p": 0.002, "d": 0.001}, "isotropic_a_MHz": {"HSE06": 25.7, "DD-PBE0": 23.9, "r²SCAN": 27.8, "PBEsol": 45.8}, "axial_b_MHz": {"HSE06": 1.1, "DD-PBE0": 1.09, "r²SCAN": 1.11, "PBEsol": 1.04}, "principal_values_in_HSE06_MHz": [27.8, 24.7, 24.4], "axis_of_b_in_HSE06": "0.88 0.04 -0.47", "quadrupole_coupling_eQVzz/h_MHz": {"HSE06": -4.81, "DD-PBE0": -4.86, "r²SCAN": -4.62, "PBEsol": -4.49}, "η_in_HSE06": 0.9}, {"nucleus": "²⁷Al", "count": 1, "place_Å": "0.01 -4.89 3.49", "from_the_nearest_atom_with_the_most_spin_Å": 3.42, "neighbours": "6 O at 1.81 to 2.00 Å", "spin_on_each_atom": {"HSE06": 0.005, "DD-PBE0": 0.004, "r²SCAN": 0.004, "PBEsol": 0.004}, "spin_in_its_sphere_in_HSE06": {"s": 0.002, "p": 0.002, "d": 0.001}, "isotropic_a_MHz": {"HSE06": 20.3, "DD-PBE0": 19.4, "r²SCAN": 19.9, "PBEsol": 10.3}, "axial_b_MHz": {"HSE06": 0.86, "DD-PBE0": 0.86, "r²SCAN": 0.86, "PBEsol": 0.8}, "principal_values_in_HSE06_MHz": [22.0, 19.8, 19.1], "axis_of_b_in_HSE06": "-0.61 0.71 -0.35", "quadrupole_coupling_eQVzz/h_MHz": {"HSE06": 3.37, "DD-PBE0": 3.41, "r²SCAN": 3.23, "PBEsol": 3.19}, "η_in_HSE06": 0.99}, {"nucleus": "²⁷Al", "count": 1, "place_Å": "-2.39 -3.52 1.34", "from_the_nearest_atom_with_the_most_spin_Å": 2.92, "neighbours": "6 O at 1.83 to 1.99 Å", "spin_on_each_atom": {"HSE06": 0.009, "DD-PBE0": 0.008, "r²SCAN": 0.008, "PBEsol": 0.012}, "spin_in_its_sphere_in_HSE06": {"s": 0.002, "d": 0.003}, "isotropic_a_MHz": {"HSE06": 18.4, "DD-PBE0": 16.8, "r²SCAN": 20.1, "PBEsol": 41.9}, "axial_b_MHz": {"HSE06": 0.55, "DD-PBE0": 0.54, "r²SCAN": 0.48, "PBEsol": 0.54}, "principal_values_in_HSE06_MHz": [19.5, 18.2, 17.6], "axis_of_b_in_HSE06": "0.75 0.61 0.26", "quadrupole_coupling_eQVzz/h_MHz": {"HSE06": 2.46, "DD-PBE0": 2.48, "r²SCAN": 2.36, "PBEsol": 2.3}, "η_in_HSE06": 0.37}, {"nucleus": "¹⁷O", "count": 1, "place_Å": "1.87 -2.27 2.69", "from_the_nearest_atom_with_the_most_spin_Å": 2.11, "neighbours": "3 Al at 1.84 to 1.91 Å and 1 Hf at 2.11 Å", "spin_on_each_atom": {"HSE06": 0.072, "DD-PBE0": 0.072, "r²SCAN": 0.073, "PBEsol": 0.072}, "spin_in_its_sphere_in_HSE06": {"p": 0.013}, "isotropic_a_MHz": {"HSE06": 2.29, "DD-PBE0": 1.92, "r²SCAN": -3.88, "PBEsol": 3.77}, "core's_part_of_a_in_HSE06_MHz": 2.88, "axial_b_MHz": {"HSE06": -5.69, "DD-PBE0": -5.7, "r²SCAN": -5.76, "PBEsol": -5.42}, "principal_values_in_HSE06_MHz": [-9.09, 8.56, 7.42], "axis_of_b_in_HSE06": "-0.42 -0.55 0.72", "quadrupole_coupling_eQVzz/h_MHz": {"HSE06": 2.66, "DD-PBE0": 2.66, "r²SCAN": 2.59, "PBEsol": 2.51}, "η_in_HSE06": 0.85}, {"nucleus": "¹⁷O", "count": 1, "place_Å": "-1.00 -3.62 2.68", "from_the_nearest_atom_with_the_most_spin_Å": 2.15, "neighbours": "3 Al at 1.81 to 1.93 Å and 1 Hf at 2.15 Å", "spin_on_each_atom": {"HSE06": 0.056, "DD-PBE0": 0.056, "r²SCAN": 0.056, "PBEsol": 0.055}, "spin_in_its_sphere_in_HSE06": {"p": 0.006}, "isotropic_a_MHz": {"HSE06": 2.91, "DD-PBE0": 2.68, "r²SCAN": -2.26, "PBEsol": 4.51}, "core's_part_of_a_in_HSE06_MHz": 1.34, "axial_b_MHz": {"HSE06": -4.0, "DD-PBE0": -4.0, "r²SCAN": -3.94, "PBEsol": -3.76}, "principal_values_in_HSE06_MHz": [7.58, 6.24, -5.09], "axis_of_b_in_HSE06": "0.68 -0.31 0.67", "quadrupole_coupling_eQVzz/h_MHz": {"HSE06": 1.97, "DD-PBE0": 1.97, "r²SCAN": 1.92, "PBEsol": 1.88}, "η_in_HSE06": 0.45}], "agreement_between_methods": {"about": "Each is against HSE06. The overlap is 1 − Σ|s − s′|/Σ(|s| + |s′|) over all atoms, and is 1 where their spins are the same. The counts and the mean are over the shells above that have a principal value of 5 MHz or more in HSE06, and the mean is of the changes' sizes, in the principal value whose axis lies nearest to that of HSE06's largest.", "DD-PBE0": {"overlap_of_the_atoms'_spins": 0.99, "shells_with_the_same_sign_of_a": "8 of 8", "same_strongest_shell": true, "mean_change_in_the_largest_principal_value_percent": 6}, "r²SCAN": {"overlap_of_the_atoms'_spins": 0.99, "shells_with_the_same_sign_of_a": "6 of 8", "same_strongest_shell": true, "mean_change_in_the_largest_principal_value_percent": 23}, "PBEsol": {"overlap_of_the_atoms'_spins": 0.91, "shells_with_the_same_sign_of_a": "8 of 8", "same_strongest_shell": true, "mean_change_in_the_largest_principal_value_percent": 53}}, "host_crystal": {"space_group": "R-3c", "primitive_cell_Å": ["-4.7596 0.0000 0.0000", "2.3798 -4.1219 0.0000", "-2.3798 1.3740 4.3321"], "supercell_matrix": [[-2, -3, -1], [0, 2, -1], [3, 0, -1]], "nearest_image_Å": 12.7}, "run_times": ["a rough start in PBEsol or PBEsol+U, an HSE06 relaxation, and the couplings in HSE06 and then in the three other methods, in VASP (189 atoms): 7,240 s on 16 vCPUs (AMD EPYC)."]}